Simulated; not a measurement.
{"formula": "Rb2Zn5P4", "space_group": "Cmcm", "property": "refractive index and optical absorption", "method": {"name": "r²SCAN by independent particles, moved to HSE06's gap, without excitons, local fields, phonons or spin–orbit coupling", "program": "dft", "known_error": "In our tests on 54 crystals with direct gaps over 1.2 eV, it missed the refractive index measured below the gap by 3% on average, while Abbe numbers were about a quarter too high, and absorption near the edge was often only half the measured."}, "notes": ["The onsets share the error of HSE06's gap. In our tests on 150 semiconductors to which it gave 1 to 4 eV, HSE06 missed the measured gap by 0.3 eV on average, and was up to about 1 eV too narrow in ionic ones.", "Coordinates of k are in the reciprocal axes of the conventional cell."], "caution": "Some of these results are doubtful; see the notes after them.", "structure": {"cell": {"a": 11.28, "b": 6.888, "c": 11.388}, "sites": [["Rb", "8e", 0.2162, 0, 0], ["Zn", "4c", 0, 0.0137, 0.25], ["Zn", "8f", 0, 0.3427, 0.6069], ["Zn", "8g", 0.1462, 0.3804, 0.25], ["P", "8f", 0, 0.285, 0.1008], ["P", "8g", 0.1543, 0.7581, 0.25]], "relaxed_in": "r²SCAN", "starting_structure": "a guess, made by putting other elements into another crystal's structure, and relaxing or resizing it with learned potentials"}, "values": {"refractive_index_at_long_wavelengths": 3.06, "electronic_permittivity": 9.34, "refractive_index_at_589_nm": 3.55, "refractive_index_at_589_nm_by_polarisation": {"along a": 3.45, "along b": 3.6, "along c": 3.6}, "birefringence_at_long_wavelengths": 0.105, "birefringence_at_589_nm": 0.156, "abbe_number": null, "onset_of_direct_absorption_at_1_per_μm_eV": 2.31, "onset_above_band_gap_eV": 0.74, "onset_of_direct_absorption_at_10_per_μm_eV": 2.61, "direct_absorption_at_589_nm_per_μm": 0.036, "efficiency_of_an_ideal_solar_cell_0.5_μm_thick_by_direct_absorption_percent": 11.1}, "ground_state": {"method": "r²SCAN", "program": "dft", "energy_above_hull_meV_per_atom": 7, "magnetic_order": "none"}, "notes_on_the_results": {"notes": ["Every transition is moved up by 0.58 eV, which makes the least direct gap 2.08 eV, as in HSE06. The band gap in HSE06 is 1.57 eV, and without phonons nothing is absorbed between the two.", "The transition across r²SCAN's least direct gap, at a point near k = (1, 0.27, 0), is forbidden or nearly so: its Kane energy 2|p|²/m is under 0.01 eV. The first transition at that point whose mean Kane energy is 1 eV or more lies 0.66 eV higher.", "Some polarisation reaches 1 per μm at 2.16 eV, and at 2.46 eV all of them do, a spread of 0.31 eV. By axis, it is first reached at 2.42 eV along a, 2.46 eV along b and 2.16 eV along c.", "Up to 9 eV, the mean ε₂, smoothed by 0.1 eV, has a peak of 19 at 4.3 eV.", "Light of 589 nm lies above the direct gap, so the index there is the real part of a complex one, which we haven't tested and which can change fast with the wavelength. The mean index rises by 0.6843 from 656 to 486 nm, for an Abbe number of 3.7, which doesn't count, since the crystal absorbs at or near those wavelengths.", "Sunlight (AM1.5G) offers 26.7 mA/cm² above the band gap of 1.57 eV, of which a film 500 nm thick on a mirror, with no reflection at its front, absorbs 9.7 by direct transitions. With only the radiative loss of a perfect absorber with that gap, a film's efficiency would be 11.1%. With so indirect a gap a real film also absorbs with a phonon's help, as silicon does, and could be far more efficient.", "The remaining notes are on the crystal's structure and ground state.", "At its size, the gap in r²SCAN is typically 20 to 40% too narrow, by our tests, and can be under half the real one."]}, "run_times": {"this_property": ["HSE06 single point with band energies (22 atoms, 32 k-points, bands at 2 k-points): 50 s on 16 vCPUs (Intel Xeon).", "r²SCAN single point with independent-particle optics (22 atoms, 48 k-points, 24-point k-mesh for the optics, 183 bands, k·p interpolation between the k-points): 3.1 min on 4 vCPUs (Intel Xeon).", "r²SCAN single point with independent-particle optics (22 atoms, 48 k-points, 1 k-point for the optics, 36 empty bands): 75 s on 4 vCPUs (Intel Xeon).", "Together these used 31 vCPU-minutes."]}}